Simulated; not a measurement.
{"formula": "CaCu2SnS4", "space_group": "I-42m", "property": "relaxed structure and formation energy", "method": {"name": "r²SCAN", "program": "dft", "known_error": "On compounds other than oxides and halides in our tests, it missed measured formation enthalpies by 0.06 eV per atom and volumes by 1.6% on average. Its competing phases and elements may have used any of our builds. Put on one zero, their energies agreed within 0.13 meV per atom in nine of ten, but about one magnetic run in fifty ended in another state."}, "notes": ["A learned potential took the relaxation's first steps, and DFT finished it. No distortion of lower symmetry was looked for, except any that an order of spins or orbitals brings, so the crystal may be unstable against one.", "The values with spin–orbit coupling rest on a further run, with no atom moved. All the others leave it out.", "The hull is built from a list of measured and predicted phases of these elements, in the same method. Most of those were relaxed by a learned potential and then loosely by DFT, which in a few left the potential's cell as it was.", "In our tests the cohesive energies of 22 transition metals missed by 0.4 eV per atom on average, and a compound carries its elements' errors in proportion.", "The formation energy is relative to fcc Ca, fcc Cu, grey Sn and orthorhombic S₈.", "Our list of phases has no other structure of this formula, so none was compared.", "r²SCAN puts Cu's and Ag's filled d levels too high, so such a compound's gap is typically 0.6 to 1.1 eV too narrow, and can close."], "structure": {"cell": {"a": 5.885, "c": 10.251}, "sites": [["Ca", "2a", 0, 0, 0], ["Cu", "4d", 0, 0.5, 0.25], ["Sn", "2b", 0, 0, 0.5], ["S", "8i", 0.2279, 0.2279, 0.3539]], "relaxed_in": "r²SCAN", "before_relaxation": {"source": "a calculated one from the Alexandria database", "space_group": "I-42m", "cell": {"a": 5.894, "c": 10.46}, "sites": [["Ca", "2a", 0, 0, 0], ["Cu", "4d", 0, 0.5, 0.25], ["Sn", "2b", 0, 0, 0.5], ["S", "8i", 0.2293, 0.2293, 0.3541]]}}, "values": {"formation_energy_eV_per_atom": -0.853, "energy_above_hull_meV_per_atom": 93, "cohesive_energy_eV_per_atom": 3.97, "band_gap_eV": 0.98, "gap_is_direct": true, "least_direct_gap_eV": 0.98, "density_g_per_cm3": 3.87, "volume_Å3_per_atom": 22.19, "magnetic_order": "none", "formation_energy_with_spin_orbit_eV_per_atom": -0.851, "band_gap_with_spin_orbit_eV": 0.98, "least_direct_gap_with_spin_orbit_eV": 0.98, "dimensions_of_bonding": 3, "is_polar": false, "nearest_neighbours_Å": {"Cu–S": 2.34, "Sn–S": 2.42, "Ca–S": 2.71}, "neighbours": {"Ca": "4 S at 2.71 Å [CaS₄ tetrahedron]", "Cu": "4 S at 2.34 Å [CuS₄ tetrahedron, angles 102 to 126°]", "Sn": "4 S at 2.42 Å [SnS₄ tetrahedron, angles 103 to 113°]", "S": "2 Cu at 2.34 Å, 1 Sn at 2.42 Å and 1 Ca at 2.71 Å"}, "shortest_distances_of_other_pairs_Å": {"Ca–Cu": 3.9, "Cu–Sn": 3.9}, "lowest_mixture_of_other_formulas": [{"formula": "Cu3SnS4", "space_group": "I-42m", "share_of_atoms": 0.667, "formation_energy_eV_per_atom": -0.435, "structure_is_from": "Alexandria"}, {"formula": "CaS", "space_group": "Fm-3m", "share_of_atoms": 0.25, "formation_energy_eV_per_atom": -2.461, "structure_is_from": "the Materials Project"}, {"formula": "SnS", "space_group": "Pnma", "share_of_atoms": 0.083, "formation_energy_eV_per_atom": -0.488, "structure_is_from": "the Materials Project"}], "energy_above_that_mixture_meV_per_atom": 93}, "notes_on_the_results": {"notes": ["Through its 4 S, Ca shares corners with 8 Cu and 4 Sn. Through its 4 S, Cu shares corners with 4 Ca, 4 Cu (Cu–S–Cu 125°) and 4 Sn. Through its 4 S, Sn shares corners with 4 Ca and 8 Cu.", "No moments survive from a start with parallel spins.", "The band gap is direct, at Γ."]}, "run_times": {"relaxation_and_ground_state": ["The learned potential PET-MAD, first guess at the structure, which DFT may not use (8 atoms): 14 s on 4 vCPUs (AMD EPYC).", "r²SCAN single point, 4 runs (8 atoms): from 7 s (75 k-points) to 11 s (245 k-points) on 4 vCPUs (AMD EPYC), summing to 40 s.", "r²SCAN relaxation (8 atoms, 5×5×5 k-mesh, 6 steps): 16 s on 4 vCPUs (AMD EPYC).", "r²SCAN single point with band energies, 2 runs (8 atoms, 147 k-points): 8 s (bands at 3 k-points) and 19 s (bands at 94 k-points) on 4 vCPUs (AMD EPYC).", "r²SCAN+SOC single point with band energies (8 atoms, 75 k-points, bands at 7 k-points): 17 s on 4 vCPUs (AMD EPYC).", "Together these used 7.6 vCPU-minutes."]}}